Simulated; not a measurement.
{"formula": "Ba7Zr(BO3)6", "space_group": "R-3", "property": "point defect", "of": {"defect": "Ba vacancy", "site": ["Ba", "18f", 0.0396, 0.4667, 0.309]}, "method": {"name": "r²SCAN supercell at one k-point, searched from several starting structures in PBEsol, corrected for its size, and set against HSE06's band edges", "program": "VASP 6.6.1, with our DFT code for the band edges and the permittivity, and pydefect 0.10.1 for the correction"}, "notes": ["Each charge's spin was chosen at a k-point that splits degenerate levels, and in PBEsol unless another came close there, so a higher one may be the true one. Only the nearest neighbours are listed, so longer bonds may be left out.", "The remaining notes are on the crystal's structure and ground state.", "The gap in r²SCAN is typically 20 to 30% too narrow, by our tests."], "caution": "Some of these results are doubtful; see the notes after them.", "structure": {"cell": {"a": 13.146, "c": 9.697}, "sites": [["Ba", "3a", 0, 0, 0], ["Ba", "18f", 0.0396, 0.4667, 0.309], ["Zr", "3b", 0, 0, 0.5], ["B", "18f", 0.0583, 0.1952, 0.248], ["O", "18f", -0.0032, 0.7459, 0.7961], ["O", "18f", 0.0382, 0.1495, 0.3839], ["O", "18f", 0.0443, 0.8656, 0.1677]], "relaxed_in": "r²SCAN", "starting_structure": "a guess, made by putting other elements into another crystal's structure, and relaxing or resizing it with learned potentials"}, "values": {"stable_charges": null, "transition_levels": null, "formation_energy_with_fermi_level_at_valence_band_top_eV": null, "formation_energy_with_fermi_level_in_mid_gap_eV": null}, "ground_state": {"method": "r²SCAN", "program": "our DFT code", "energy_above_hull_meV_per_atom": 0, "magnetic_order": "none"}, "notes_on_the_results": {"notes": ["Charges from +2 to −2 were calculated, in a supercell of 64 atoms whose images lie 10.0 Å apart. There, at one mean-value k-point, away from Γ, VASP relaxed 46 defect structures with PBEsol, and then, with r²SCAN, the best at each charge that the defect held. A relaxation stops, often at its first step in the second functional, once it is predicted to gain under 4 meV more in the first or 8 meV in the second, and that gain is counted. One that runs out of steps may have up to 50 meV left. The size correction (after Kumagai and Oba) uses a static permittivity of 12.1 to 12.5 by axis. Of two sites it is on the one that is lowest at a charge of −2, by 0.49 eV in PBEsol. Its other charges were started only there, and on another site its levels may differ.", "The band edges are HSE06's, by our DFT code, 5.7 eV apart. Aligned by the mean electrostatic potential, HSE06's valence-band top lies 0.82 eV below r²SCAN's, and its conduction-band bottom 0.39 eV above r²SCAN's, whose gap is 4.53 eV with the supercell's settings. Unless it is said below, a deep level stays put while those edges move, so its depth changes by that edge's shift.", "The defect's levels aren't settled, since at a charge of +2 the whole cell rearranged. Started from the same rearrangement, the perfect supercell gains nothing that matters in PBEsol, so the rearrangement is the defect's own, and reaches too far for this cell.", "The study goes on without counting those runs of the defect, so none of the numbers below is settled. As the Fermi level rises through the gap, the defect's charge goes from +2 to 0, then −1, then −2. (+2/0) isn't settled: at a charge of +1, a further electron may well be held like the one before it, but this method can't show by how much. Whatever that state's energy, the charges +2 and 0 cross 0.09 eV above the valence-band top and 5.65 eV below the conduction-band bottom. The charge of 0 may not be stable at all, since the state at a charge of +1 may lie lower. (0/−1) isn't settled: it comes out 0.21 eV above the valence-band top and 5.53 eV below the conduction-band bottom, but would move towards the trapped hole's level by as much as that one is too deep. The crossing (0/−2) doesn't depend on that, and lies 1.03 eV above the valence-band top. (−1/−2) lies 1.85 eV above the valence-band top and 3.89 eV below the conduction-band bottom: its hole traps itself on a pair of O that were 2.43 Å apart. That comes from the closed shell's own orbital, counted from the band edge, which avoids the self-interaction that spreads such a carrier. This level moves with that edge, so HSE06's shift is no part of its depth.", "At a charge of −2, its 8 nearest O (at first 2.61 to 3.09 Å away) move by up to 0.5 Å outwards and 0.1 Å inwards, and its nearest B (at first 3.15 Å away) moves about 0.1 Å outwards. At a charge of 0, one O atom nearby moves 1.9 Å towards the site, and then has 1 B at 1.48 Å and 1 O at 1.49 Å. At a charge of +2, with two unpaired electrons and 90% of the atoms' spin on two O, one O atom nearby moves 1.6 Å towards the site, and then has 1 O at 1.24 Å, while one other O atom moves 1.4 Å towards the site. At a charge of −1 the defect has the trapped hole. It is shared by two O, which close from 2.43 to 2.28 Å and hold 63% and 26% of its orbital.", "Formation energy, not settled: 0.39 eV with the Fermi level in mid-gap (3.90 eV at the valence-band top and −5.35 eV at the conduction-band bottom), under the conditions of growth that favour the defect most, with a chemical potential, counted from the element at 0 K, of −5.55 eV for Ba, in equilibrium with O₂ gas at 1000 K and 1 bar, solid BaZr(BO₃)₂ from the Materials Project and solid BaB₂O₄ from the Materials Project. Under the conditions that favour it least, it costs 3.79 eV more. Where the energy is below zero, the defect would form until it had moved the Fermi level.", "At a charge of −1 the defect can capture an electron from the conduction-band bottom, which frees 3.89 eV. Its luminescence isn't settled, since its levels aren't, so these numbers are only for information. The atoms then move, by 3.1 amu^½ Å in mass-weighted distance, and give 1.15 eV to phonons, so the emission peaks at 2.74 eV. Of that relaxation, 0.42 eV is the correction for the cell's size, mostly for the ions' polarisation beyond it. The motion and its forces are only those within the cell. By the forces that set off that motion, the phonons' mean energy is 83 meV, and so the Huang–Rhys factor is 14. That makes the band 0.73 eV wide at half its height in the cold, and 0.76 eV at 300 K. The two states' parabolas cross 1.6 eV up, which is the classical barrier to capture without light. Any error in HSE06's gap passes into these energies.", "At a charge of +2 and 0 at least one starting structure didn't settle, or rearranged the whole cell, and is left out. At a charge of 0 or above, the vacancy's holes can bond the anions around it in many ways. So further starting structures brought those anions together, or moved one towards the empty site. The most promising new structures, if any, were also relaxed in r²SCAN, and count where it finds them clearly lower. A still lower one isn't ruled out.", "These further numbers aren't settled. Another state at a charge of +2 isn't counted, since the whole cell rearranged. A state at a charge of +1 isn't counted, since this method can't put a further, loosely held hole on the same footing as the trapped first one. If they are counted, then by r²SCAN's own states, at +2, +1, 0, −1 and −2, without the trapped one, (+2/+1) lies 0.20 eV above the valence-band top, and (+1/−1) lies 0.77 eV above the valence-band top."], "on_the_method": {"known_error": "This sort of defect wasn't checked systematically, but donors' levels deeper than 0.1 eV were 0.4 eV from measured ones on average, and anion vacancies' 0.6 eV; formation energies were 0.5 eV off for Schottky and Frenkel pairs, nearly all in halides, and a like calculation of neutral oxygen vacancies was 0.8 eV off."}}, "run_times": {"this_property": ["Our DFT code, r²SCAN single point (32 atoms, 3×3×3 k-mesh): 19 s on 4 vCPUs (Intel Xeon).", "Our DFT code, HSE06 single point with band energies (32 atoms, 3×3×3 k-mesh, bands at 1 k-point): 2.6 min on 16 vCPUs (AMD EPYC).", "Our DFT code, r²SCAN single point with band energies (32 atoms, 54 k-points, bands at 4 k-points): 10 s on 16 vCPUs (AMD EPYC).", "Our DFT code, r²SCAN DFPT Γ-point phonons, permittivity and Born charges with their ground state (32 atoms, 3×3×3 k-mesh, further k-points of its own for the field's response): 58 s on 16 vCPUs (AMD EPYC).", "pydefect, finite-size charge corrections, 45 runs: 2 to 7 s each on 4 vCPUs, summing to 2.1 min.", "Its runs, timed or not, include those on the perfect crystal, and any on an element, but not those behind its hull of competing phases."]}}